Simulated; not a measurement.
{"material": "amorphous Ga₉₄Zn₆ oxide", "family": "amorphous oxide semiconductors", "design": {"base": "Ga", "second": "Zn", "second_percent": 6, "third": null, "third_percent": 0, "fourth": null, "fourth_percent": 0}, "nominal_atomic_percent": {"Ga": 38.06, "O": 59.51, "Zn": 2.43}, "method": "The learned potential PET-MAD-S 1.6 cooled 6 melts of about 100 atoms (starting temperature 2600 to 3200 K) at 58 to 70 K/ps, with its pressure corrected to DFT's, to 45% of their starting temperature, and then to 300 K in a few ps. r²SCAN+rVV10 then relaxed each glass's atoms and volume at 0 K. Springs kept the hot anions from pairing. So fast a quench leaves more disorder than a real glass has, and the composition may really crystallise or unmix. VASP then calculated the cells in r²SCAN+rVV10 at one k-point, without spin. A cell counts as relaxed if no force is over 0.15 eV/Å. A learned potential proposes how the ions follow a strain or a field, and directions in which it slides are pinned. That can leave one cell's modulus a fifth too high. The moduli are Voigt's averages, an upper bound. Neighbours are counted within 1.32 times the cation's usual distance to its three nearest anions, and their means are over the cations. The mean bond length averages each kind of bond's median. The formation energy is from the elements' crystals and molecules, whose runs had their own cutoff and k-meshes, with no correction. The electrons' responses are plain r²SCAN's. The spectrum is of independent electrons on a finer mesh, with the empty bands raised by HSE06's shift. Tauc's line is fitted where α is 30,000 to 200,000 per cm, and no gap is given where it ends well below the cells' lowest transitions. The index is at 633 nm, from ε∞ in a finite field, with that spectrum's dispersion.", "check_against_measurements": {"summary": "Against measurements on dense films and bulk glasses of oxides and oxynitrides, this method's mean error, and its root-mean-square error in a change, were: density 1% low and 5% (45 cases); Young's modulus 18% low and 21% (29 cases); index 1% high and 3% (34 cases); dielectric constant κ 3% low and 37% (76 cases); Tauc gap 13% low and 23% (31 cases, and 1 with no value). Over amorphous materials of all sorts, they were 1% high and 2% for 50 bond lengths, and 1% high and 13% for 53 coordination numbers. No formation energy or thermal conductivity was compared.", "properties": {"density": {"bar": "met", "least_change_taken_as_resolved": "12%"}, "Young's modulus": {"bar": "missed, with an error in a change of 21% (23% among films), against a bar of 11% and 64% for predicting no change", "least_change_taken_as_resolved": "26%"}, "refractive index": {"bar": "missed, with an error in a change of 4.1% among films, against a bar of 3.5% and 19% for predicting no change", "least_change_taken_as_resolved": "7%"}, "dielectric constant κ": {"bar": "missed, with an error in a change of 37% (45% among films), against a bar of 15% and 90% for predicting no change", "least_change_taken_as_resolved": "57%"}, "mean bond length": {"bar": "missed, with an error in a change of 2.7% among films, against a bar of 2% and 22% for predicting no change", "least_change_taken_as_resolved": "4%"}, "mean coordination number": {"bar": "missed, with an error in a change of 13% (15% among films), against a bar of 10% and 69% for predicting no change", "least_change_taken_as_resolved": "17%"}}}, "density_g_per_cm3": {"mean": 5.328, "standard_error": 0.041, "cells": 6}, "youngs_modulus_gpa": {"mean": 121.807, "standard_error": 2.028, "cells": 6}, "refractive_index": {"mean": 1.895, "standard_error": 0.003, "cells": 4}, "static_dielectric_constant": {"mean": 11.072, "standard_error": 0.094, "cells": 4}, "mean_coordination": {"mean": 4.638, "standard_error": 0.052, "cells": 6}, "mean_bond_length_angstrom": {"mean": 1.904, "standard_error": 0.003, "cells": 6}, "formation_energy_ev_per_atom": {"mean": -1.987, "standard_error": 0.004, "cells": 6}, "reuss_lower_bound_on_youngs_modulus_gpa": 112.072, "neighbours": {"Ga": {"O": {"number": 4.636, "median_distance_angstrom": 1.896}}, "O": {"Ga": {"number": 2.961, "median_distance_angstrom": 1.896}, "Zn": {"number": 0.196, "median_distance_angstrom": 2.011}}, "Zn": {"O": {"number": 4.667, "median_distance_angstrom": 2.011}}}, "notes_on_the_results": {"remarks": ["HSE06's highest filled and lowest empty levels at Γ, which may be a defect's, lie 3.48, 3.53, 3.33, 3.54 eV apart in the cells. It puts the six levels on each side of the gap 1.26 eV further apart, on average, than r²SCAN does.", "No Tauc gap is given, since the fitted line ends below the cells' lowest transitions.", "The cells' own indices are 1.897, 1.898, 1.897, 1.886, and those cells' mean density is 5.269 g/cm³."]}, "run_times": ["melt and quench on the learned potential PET-MAD-S 1.6 (with VASP's single points, to correct its pressure), 6 runs (99 to 101 atoms): 2,060 to 3,902 s each on 16 vCPUs (AMD EPYC, Intel Xeon).", "r²SCAN+rVV10 relaxation in VASP, 6 runs (99 to 101 atoms): 510 to 2,089 s each on 16 vCPUs (AMD EPYC, Intel Xeon).", "r²SCAN response to a field in VASP, 4 runs (99 to 101 atoms): 1,393 to 2,796 s each on 16 vCPUs (AMD EPYC, Intel Xeon).", "r²SCAN+rVV10 force constants in VASP, 4 runs (99 to 101 atoms): 988 to 1,737 s each on 16 vCPUs (AMD EPYC).", "r²SCAN+rVV10 elastic constants in VASP, 6 runs (99 to 101 atoms): 1,454 to 2,103 s each on 16 vCPUs (AMD EPYC, Intel Xeon).", "HSE06 levels in VASP, 4 runs (99 to 101 atoms): 243 to 575 s each on 16 vCPUs (AMD EPYC).", "r²SCAN optical spectrum in VASP, 4 runs (99 to 101 atoms): 1,157 to 3,343 s each on 16 vCPUs (AMD EPYC)."]}